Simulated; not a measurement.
{"formula": "Sc2MgCo9", "space_group": "R-3m", "property": "electric field gradients and quadrupole couplings", "method": {"name": "r²SCAN", "program": "dft", "known_error": "In our tests on 74 crystals, none a known magnet or with a U, 83 quadrupole couplings lay typically 10% from the measured ones, but small ones can be far off, and in four salts with nearly degenerate d orbitals Fe's Mössbauer splittings were mostly 1.6 to 3 times too large."}, "notes": ["The gradients are for atoms at rest. Vzz is the tensor's principal value of largest size. A coupling is the size of eQVzz/h, for the isotope's tabulated quadrupole moment Q (Stone, IAEA, INDC(NDS)-0833, 2021). A site's number counts its element's sites in the structure's order.", "The gradients are those of the magnetic state, whose order, uneven filling of the orbitals or slight distortion can give a site a gradient or an asymmetry that the structure's symmetry forbids. Where it makes a site's atoms differ, the largest is given. An NQR line leaves out the hyperfine field of that order, which would split it.", "The remaining notes are on the crystal's structure and ground state.", "r²SCAN puts the magnetic metals Cr, Fe and Co too low in energy beside many of their compounds, so one that has been made can seem unstable, most of all where that element is among its competing phases.", "r²SCAN can give a metal moments that are too large, or that the real one lacks, and can choose the wrong order."], "caution": "Some of these results are doubtful; see the notes after them.", "structure": {"cell": {"a": 4.868, "c": 23.274}, "sites": [["Sc", "6c", 0, 0, 0.1404], ["Mg", "3a", 0, 0, 0], ["Co", "3b", 0, 0, 0.5], ["Co", "6c", 0, 0, 0.3339], ["Co", "18h", 0.1653, 0.8347, 0.2497]], "relaxed_in": "r²SCAN", "starting_structure": "a calculated one from the Alexandria database"}, "values": {"sites": {"Sc": {"Vzz_1e21_V_per_m2": 1.11, "asymmetry": 0.0, "Vzz_axis": "along c", "isotope": "45Sc", "quadrupole_coupling_size_MHz": 5.89, "highest_NQR_line_MHz": 1.26}, "Mg": {"Vzz_1e21_V_per_m2": 1.18, "asymmetry": 0.0, "isotope": "25Mg", "quadrupole_coupling_size_MHz": 5.68, "highest_NQR_line_MHz": 1.7}, "Co1": {"Vzz_1e21_V_per_m2": -2.05, "asymmetry": 0.0, "isotope": "59Co", "quadrupole_coupling_size_MHz": 20.8, "highest_NQR_line_MHz": 4.46}, "Co2": {"Vzz_1e21_V_per_m2": -5.74, "asymmetry": 0.0, "isotope": "59Co", "quadrupole_coupling_size_MHz": 58.3, "highest_NQR_line_MHz": 12.5}, "Co3": {"Vzz_1e21_V_per_m2": -5.47, "asymmetry": 0.42, "isotope": "59Co", "quadrupole_coupling_size_MHz": 55.5, "highest_NQR_line_MHz": 11.7}}}, "ground_state": {"method": "r²SCAN", "program": "dft", "energy_above_hull_meV_per_atom": 51, "magnetic_order": "ferromagnetic"}, "notes_on_the_results": {"notes": ["At Mg, Co1, Co2 and Co3, a coarser mesh of k-points may change the gradient by up to a quarter, or by 0.04 × 10²¹ V/m² where it is small."]}, "run_times": {"this_property": ["r²SCAN single point with electric field gradients, 2 runs (12 atoms, spin-polarised): 63 s (675 k-points) and 71 s (1,323 k-points) on 16 vCPUs (Intel Xeon)."]}}